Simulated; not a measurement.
{"formula": "BaRuCl6", "space_group": "C2/c", "property": "electric field gradients and quadrupole couplings", "method": {"name": "r²SCAN+rVV10", "program": "dft", "known_error": "In our tests on 74 crystals, none a known magnet or with a U, 83 quadrupole couplings lay typically 10% from the measured ones, but small ones can be far off, and in four salts with nearly degenerate d orbitals Fe's Mössbauer splittings were mostly 1.6 to 3 times too large."}, "notes": ["The gradients are for atoms at rest. Vzz is the tensor's principal value of largest size. A coupling is the size of eQVzz/h, for the isotope's tabulated quadrupole moment Q (Stone, IAEA, INDC(NDS)-0833, 2021). A site's number counts its element's sites in the structure's order.", "The gradients are those of the magnetic state, whose order, uneven filling of the orbitals or slight distortion can give a site a gradient or an asymmetry that the structure's symmetry forbids. Where it makes a site's atoms differ, the largest is given. An NQR line leaves out the hyperfine field of that order, which would split it.", "The remaining notes are on the crystal's structure and ground state.", "Without a U, the gap in r²SCAN+rVV10 of a compound with moments on an open d shell can be several times too narrow.", "r²SCAN+rVV10 can choose the wrong magnetic order, or give one to a crystal that really has none."], "caution": "The crystal's structure or ground state is in some doubt; see the notes after the results.", "structure": {"cell": {"a": 9.469, "b": 8.425, "c": 10.656, "beta": 93.96}, "sites": [["Ba", "4e", 0, 0.5174, 0.25], ["Ru", "4c", 0.25, 0.25, 0], ["Cl", "8f", 0.0246, 0.1795, 0.9282], ["Cl", "8f", 0.186, 0.4802, 0.5075], ["Cl", "8f", 0.1932, 0.2096, 0.2102]], "relaxed_in": "r²SCAN+rVV10", "starting_structure": "a calculated one from the Alexandria database"}, "values": {"sites": {"Ba": {"Vzz_1e21_V_per_m2": -2.43, "asymmetry": 0.05, "isotope": "137Ba", "quadrupole_coupling_size_MHz": 13.9, "highest_NQR_line_MHz": 6.94}, "Ru": {"Vzz_1e21_V_per_m2": 16.8, "asymmetry": 0.09, "isotope": "101Ru", "quadrupole_coupling_size_MHz": 187, "highest_NQR_line_MHz": 56.1}, "Cl1": {"Vzz_1e21_V_per_m2": 15.6, "asymmetry": 0.14, "Vzz_axis": "towards a neighbouring Ru", "isotope": "35Cl", "quadrupole_coupling_size_MHz": 30.8, "highest_NQR_line_MHz": 15.5}, "Cl2": {"Vzz_1e21_V_per_m2": 16.7, "asymmetry": 0.09, "Vzz_axis": "towards a neighbouring Ru", "isotope": "35Cl", "quadrupole_coupling_size_MHz": 32.9, "highest_NQR_line_MHz": 16.5}, "Cl3": {"Vzz_1e21_V_per_m2": 16.9, "asymmetry": 0.22, "Vzz_axis": "towards a neighbouring Ru", "isotope": "35Cl", "quadrupole_coupling_size_MHz": 33.4, "highest_NQR_line_MHz": 16.9}}}, "ground_state": {"method": "r²SCAN+rVV10", "program": "dft", "energy_above_hull_meV_per_atom": 0, "magnetic_order": "antiferromagnetic"}, "notes_on_the_results": {"notes": ["By Löwdin's projections, Cl1's p orbital along the axis of Vzz holds 1.60 electrons, and the two across it 1.85 each on average; Cl2's p orbital along the axis of Vzz holds 1.61 electrons, and the two across it 1.87 each on average; Cl3's p orbital along the axis of Vzz holds 1.61 electrons, and the two across it 1.88 each on average. These counts move charge from anions to cations, so they compare only between sites with like neighbours, and to about 0.03 electron. In our tests such counts followed large changes of a gradient, but not always those of about 10%.", "The remaining notes are on the crystal's structure and ground state.", "The ground state leaves out spin–orbit coupling, which is strong on Ru, and can change or remove the moments, and with them the order and any gap."]}, "run_times": {"this_property": ["r²SCAN+rVV10 single point with electric field gradients (32 atoms, 48 k-points, spin-polarised): 27 s on 16 vCPUs (AMD EPYC).", "r²SCAN+rVV10 single point (32 atoms, 48 k-points, spin-polarised): 58 s on 16 vCPUs (AMD EPYC).", "Together these used 23 vCPU-minutes."]}}